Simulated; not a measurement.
{"formula": "TaSi2", "space_group": "P6_222", "property": "surface energy and work function", "of": {"face": "(1 0 -1 1)", "terminations": ["2 Si, with Si at 0.64 Å beneath it as cut", "Si, with TaSi at 0.51 Å beneath it as cut"]}, "method": {"name": "r²SCAN on a slab", "program": "dft", "known_error": "In our r²SCAN tests, work functions were 0.2 eV too low on average and up to 0.7 (37 faces of 16 crystals), and five elements' mean surface energies within 21% of measurement; compounds' are untested."}, "notes": ["The surface stress is rough: in our test on one face of a metal, it went from 0.8 to 1.9 N/m with the mesh and the thickness.", "The cut breaks 29.7 Ta–Si (2.60 to 2.83 Å), 18.9 Si–Si (2.55 to 2.83 Å) and 5.4 Ta–Ta (3.24 Å) bonds per nm², for the two new faces together.", "The slab's two sides differ, so its energy and stress are their means, and any pair of numbers is in the order of the terminations.", "The slab is bare and stoichiometric. A learned potential (PET-OMat) chose its cut and starting positions, from which r²SCAN relaxed it, with its middle held. A reconstruction may have been missed, and no other thickness was tried.", "The values leave out spin–orbit coupling."], "caution": "Some of these results are doubtful; see the notes after them.", "values": {"mean_surface_energy_J_per_m2": 2.18, "work_function_eV": [4.98, 4.57], "mean_tensile_surface_stress_averaged_over_directions_N_per_m": 2.0, "outer_atoms_move_out_from_slab_middle_A": [{"Si": {"least": -0.05, "greatest": 0.14}}, {"Si": -0.05}]}, "measured": ["Measured on TaSi2 (P6222): work function 4.71 eV (298 K)."], "structure": {"cell": {"a": 4.78, "c": 6.555}, "sites": [["Ta", "3c", 0.5, 0, 0], ["Si", "6i", 0.1583, 0.3166, 0]], "relaxed_in": "r²SCAN", "starting_structure": "a calculated one from the Materials Project", "slab": {"atoms": 27, "thickness_A": 10.5, "surface_cell": {"a": 4.78, "b": 8.11, "gamma": 72.9}}}, "ground_state": {"method": "r²SCAN", "program": "dft", "energy_above_hull_meV_per_atom": 0, "magnetic_order": "none"}, "notes_on_the_results": {"notes": ["Relaxing moves Si atoms by up to 1.0 Å, so the values are of a face that has rearranged, and may no longer end as it was cut.", "Another cut of this face gives 1.99 J/m²."]}, "run_times": {"this_property": ["The learned potential PET-OMat, screening and relaxations of candidate slabs, 4 runs (at most 112 atoms): from 34 s (1 face) to 2.2 min (14 faces) on 16 vCPUs, summing to 4.3 min.", "r²SCAN relaxation in a fixed cell, 5 runs (cell with vacuum): from 49 s (18 atoms, 64 k-points, 8 steps) to 7.8 min (54 atoms, 24 k-points, 7 steps) on 16 vCPUs, summing to 18 min.", "r²SCAN single point, 6 runs: from 28 s (18 atoms, 144 k-points, cell with vacuum) to 2.2 min (54 atoms, 60 k-points, cell with vacuum) on 16 vCPUs (AMD EPYC), summing to 6.2 min.", "r²SCAN single point, 3 runs (9 atoms): from 30 s (1,440 k-points) to 2.9 min (1,596 k-points) on 4 vCPUs (Intel Xeon), summing to 5.3 min.", "Together these used 7.9 vCPU-hours.", "These runs were for 5 cuts of its faces together."]}}